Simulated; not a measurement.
{"formula": "TaCu4Au5", "space_group": "P4/mmm", "property": "Mössbauer parameters", "of": {"nucleus": "197Au"}, "method": {"name": "r²SCAN", "program": "dft", "known_error": "Those of linear gold(I) were 11 to 38% too small, and those of square-planar gold(III) up to 1.9 mm/s off, most of all where the measured one is near zero."}, "notes": ["Spin–orbit coupling is left out, which can move the gradients at and beside Ta and Au. In our tests it moved some heavy elements' by next to nothing, and Bi's in Bi₂Se₃ by over half.", "The line was fitted to shifts from −1.47 to +2.45 mm/s, so one outside that range may be further off."], "values": {"sites": {"Au1": {"isomer_shift_mm_per_s": null, "quadrupole_splitting_mm_per_s": 0.66, "Vzz_1e21_V_per_m2": 6.2, "asymmetry": 0, "Vzz_axis": "along c"}, "Au2": {"isomer_shift_mm_per_s": null, "quadrupole_splitting_mm_per_s": -0.83, "Vzz_1e21_V_per_m2": -7.79, "asymmetry": 0, "Vzz_axis": "along c"}, "Au3": {"isomer_shift_mm_per_s": null, "quadrupole_splitting_mm_per_s": 0.4, "Vzz_1e21_V_per_m2": 3.77, "asymmetry": 0, "Vzz_axis": "along c"}}}, "structure": {"cell": {"a": 2.911, "c": 17.799}, "sites": [["Ta", "1a", 0, 0, 0], ["Cu", "2g", 0, 0, 0.2111], ["Cu", "2g", 0, 0, 0.4035], ["Au", "1d", 0.5, 0.5, 0.5], ["Au", "2h", 0.5, 0.5, 0.1124], ["Au", "2h", 0.5, 0.5, 0.307]], "relaxed_in": "r²SCAN", "starting_structure": "a calculated one from the Alexandria database"}, "ground_state": {"method": "r²SCAN", "program": "dft", "energy_above_hull_meV_per_atom": 22, "magnetic_order": "none"}, "notes_on_the_results": {"notes": ["The parameters are for atoms at rest. Velocities are for the γ ray of 77.3 keV. The splitting has the sign of eQVzz, for the ground level's tabulated quadrupole moment Q of +547 mb (Stone, IAEA, INDC(NDS)-0833, 2021). A site's number counts its element's sites in the structure's order.", "At Au1 the isomer shift comes out as +1.52 mm/s.", "At Au2 the isomer shift comes out as +3.02 mm/s.", "At Au3 the isomer shift comes out as +1.45 mm/s.", "By Löwdin's projections in the DFT code, Au1's d orbitals hold 9.76 electrons, and dxy + dx²−y² − (dxz + dyz)/2 − dz² is −0.01, with z along the axis of Vzz; Au2's d orbitals hold 9.61 electrons, and dxy + dx²−y² − (dxz + dyz)/2 − dz² is +0.03, with z along the axis of Vzz; Au3's d orbitals hold 9.77 electrons, and dxy + dx²−y² − (dxz + dyz)/2 − dz² is −0.01, with z along the axis of Vzz. These counts move charge from anions to cations, so they compare only between sites with like neighbours, and to about 0.03 electron. A positive imbalance makes Vzz more positive, but uneven p orbitals, which aren't counted, often outweigh it.", "The isomer shift is against a source in Pt, from the density at the nucleus by a straight line that is fitted to the measured shifts of 12 sites. It misses those by nearly a fifth of their range, so the shift isn't given as a value."]}, "run_times": {"this_property": ["r²SCAN single point with electric field gradients (10 atoms, 2,646 k-points): 97 s on 4 vCPUs (Intel Xeon).", "r²SCAN single point with electric field gradients on a coarser k-mesh as a check (10 atoms, 1,296 k-points): 62 s on 4 vCPUs (Intel Xeon).", "r²SCAN single point (10 atoms, 576 k-points): 44 s on 4 vCPUs (AMD EPYC).", "Together these used 14 vCPU-minutes."]}}